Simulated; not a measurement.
{"formula": "BaPdSeO6", "space_group": "P312", "property": "orbital make-up of the electronic states", "method": {"name": "r²SCAN, with Löwdin's projections of the states", "program": "our DFT code", "known_error": "In our tests on 61 crystals, our DFT code and VASP agreed within 0.05 eV on a centre and 1 point on a share nine times in ten, but another choice of orbitals often changes a share by 10 to 60% of itself, and typically moves a centre by 0.1 eV, or by 0.3 for an early metal's d and 0.7 for a metal's p."}, "notes": ["Our DFT code projects the states on free atoms' orbitals, made orthogonal by Löwdin's method, and our own script averages over energy, so counts and shares are approximate.", "A shell's centre is the mean energy of the middle 80% of its filled states, over all its element's atoms, and its marks are the means around their 10% and 90% points. Its count includes its share of the bonds, so a formally empty shell has one too.", "What a shell has below the lowest energy that is counted, as in the 2s bands of N, O and F, is left out, so its count can be short.", "Energies are from the valence-band top, and states are counted down to −12 eV, or −17 for Ba 5p. A shell may have gaps between its marks, so its centre is a mean and needn't be a level. Weight in a distant band can pull a mark far out, and the centre too.", "The shares of the highest filled and the lowest empty state are means over any states that are degenerate with them. Those within 0.3 eV can differ, since a flatter band nearby can outweigh that state.", "The rest of the states lies in shells that aren't named, such as most elements' outer s, or in no orbital, as between the atoms. Most metals' empty p shells aren't projected on, so their neighbours' counts and shares take in part of that weight.", "The empty d shell of Ba is projected on for the shares, and not for the counts.", "The d shell of Ba is wide enough to take in part of the neighbours' states, so its weight in the filled states can be too high.", "These states are calculated without spin–orbit coupling, which would split Ba 5p and Se 4p.", "The remaining notes are on the crystal's structure and ground state.", "In our tests on compounds of Rh, Ir, Pd, Pt or Au with oxygen or a halogen, the gap in r²SCAN was typically 30 to 50% narrower than HSE06's, which may itself be too wide."], "values": {"filled_shells": {"Ba 5p": {"electrons_per_atom": 5.9, "centre_eV": -10.57, "lower_mark_eV": -11.1, "upper_mark_eV": -8.9}, "Pd 4d": {"electrons_per_atom": 7.9, "centre_eV": -3.56, "lower_mark_eV": -6.3, "upper_mark_eV": -0.5}, "Se 4p": {"electrons_per_atom": 1.4, "centre_eV": -6.47, "lower_mark_eV": -7.3, "upper_mark_eV": -3.6}, "O 2p": {"electrons_per_atom": 4.9, "centre_eV": -2.93, "lower_mark_eV": -6.7, "upper_mark_eV": -0.7}}, "shares_within_0.3_eV_of_the_valence_band_top_percent": {"O 2p": 71, "Pd 4d": 26, "Ba 5d": 1, "the rest": 2}, "shares_within_0.3_eV_of_the_conduction_band_bottom_percent": {"O 2p": 46, "Pd 4d": 42, "Ba 5d": 2, "Se 4p": 2, "the rest": 9}, "shares_of_the_highest_filled_state_percent": {"O 2p": 74, "Pd 4d": 24, "the rest": 2}, "shares_of_the_lowest_empty_state_percent": {"Pd 4d": 43, "O 2p": 41, "Ba 5d": 3, "Se 4p": 2, "the rest": 11}}, "structure": {"cell": {"a": 5.055, "c": 5.807}, "sites": [["Ba", "1a", 0, 0, 0], ["Pd", "1d", "1/3", "2/3", 0.5], ["Se", "1f", "2/3", "1/3", 0.5], ["O", "6l", 0.3886, 0.0277, 0.6796]], "relaxed_in": "r²SCAN", "starting_structure": "a calculated one from the Alexandria database"}, "ground_state": {"method": "r²SCAN", "program": "our DFT code", "energy_above_hull_meV_per_atom": 113, "magnetic_order": "none"}, "notes_on_the_results": {"notes": ["The highest energy at which Ba 5p holds most of the states is −9.75 eV, and the next band begins 2.30 eV above that."]}, "run_times": {"this_property": ["Our DFT code, r²SCAN single point with density of states, 2 runs (9 atoms, 180 k-points, 1,690-point k-mesh for the density of states): 14 to 15 s each on 16 vCPUs (AMD EPYC).", "Of these, the runs added for the analysis of the shells (methods run: r²SCAN) used 4.0 vCPU-minutes.", "Of these, the runs added for the analysis of the band edges (methods run: r²SCAN) used 3.7 vCPU-minutes.", "A calculation may also rest on runs that weren't added for it."]}}